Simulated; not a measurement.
{"formula": "PrNi5Sn", "space_group": "P6_3/mmc", "property": "relaxed structure and formation energy", "method": {"name": "r²SCAN", "program": "our DFT code", "known_error": "On magnetic metals in our tests, it missed measured formation enthalpies by 0.08 eV per atom and volumes by 2% on average. Its competing phases and elements may have used any of our builds. Put on one zero, their energies agreed within 0.13 meV per atom in nine of ten, but about one magnetic run in fifty ended in another state."}, "notes": ["A learned potential took the relaxation's first steps, and DFT finished it. No distortion of lower symmetry was looked for, except any that an order of spins or orbitals brings, so the crystal may be unstable against one.", "The values with spin–orbit coupling rest on a further run, with no atom moved and the spins started along c. All the others leave it out. The coupling's change in the states at the Fermi level is from a coarse mesh of k-points, which in our tests left it up to 0.06 per eV per atom off.", "The hull is built from a list of measured and predicted phases of these elements, in the same method. Most of those were relaxed by a learned potential and then loosely by DFT, which in a few left the potential's cell as it was.", "The states at the Fermi level are averaged over about 0.1 eV.", "A label such as Pr1 counts that element's sites, in the structure's order.", "The formation energy is relative to double hcp Pr, ferromagnetic fcc Ni and grey Sn.", "Our list of phases has no other structure of this formula, so none was compared.", "Pr is calculated as trivalent, with its 4f electrons held in the core, so their moment and levels are left out. Its PAW file is pslibrary's, regenerated with an added f projector that was set by agreement with VASP.", "Holding 4f in the core leaves false steps in formation energy from one lanthanide to the next. The energy above the hull mostly cancels these steps. r²SCAN puts grey tin, the reference for Sn, about 0.1 eV per atom too far below white tin, the metal (against the real difference in Mehl et al., arXiv:2010.07168). So a metal's formation energy can be about 0.1 eV too high for each Sn atom, as our fit to measured intermetallics also finds, with a wide scatter. That changes its energy above the hull only where elemental Sn is a competing phase. A frozen 4f shell overstates the lanthanides' contraction.", "Its values with spin–orbit coupling are our DFT code's without it, plus the changes that VASP finds in r²SCAN, since our DFT code can't add it with our PAW files that hold 4f electrons in the core.", "r²SCAN can give a metal moments that are too large, or that the real one lacks, and can choose the wrong order."], "caution": "Some of these results are doubtful; see the notes after them.", "structure": {"cell": {"a": 4.907, "c": 19.619}, "sites": [["Pr", "2a", 0, 0, 0], ["Pr", "2c", "1/3", "2/3", 0.25], ["Ni", "2b", 0, 0, 0.25], ["Ni", "2d", "1/3", "2/3", 0.75], ["Ni", "4f", "1/3", "2/3", 0.5446], ["Ni", "12k", 0.1664, 0.3328, 0.6474], ["Sn", "4f", "1/3", "2/3", 0.0874]], "relaxed_in": "r²SCAN", "before_relaxation": {"source": "a calculated one from the Materials Project", "space_group": "P6_3/mmc", "cell": {"a": 4.931, "c": 19.748}, "sites": [["Pr", "2a", 0, 0, 0], ["Pr", "2c", "1/3", "2/3", 0.25], ["Ni", "2b", 0, 0, 0.25], ["Ni", "2d", "1/3", "2/3", 0.75], ["Ni", "4f", "1/3", "2/3", 0.5434], ["Ni", "12k", 0.1657, 0.3314, 0.646], ["Sn", "4f", "1/3", "2/3", 0.0876]]}}, "values": {"formation_energy_eV_per_atom": -0.275, "energy_above_hull_meV_per_atom": 16, "band_gap_eV": 0.0, "states_at_fermi_level_per_eV_per_atom": 0.67, "unenhanced_sommerfeld_coefficient_mJ_per_K2_per_mol_of_atoms": 1.59, "density_g_per_cm3": 8.98, "volume_Å3_per_atom": 14.61, "magnetic_order_without_4f_moments": "antiferromagnetic", "kind_of_order_is_decided_in_this_method": false, "net_moment_without_4f_moments_μB_per_formula_unit": 0.0, "formation_energy_with_spin_orbit_eV_per_atom": -0.274, "band_gap_with_spin_orbit_eV": 0.0, "states_at_fermi_level_with_spin_orbit_per_eV_per_atom": 0.68, "dimensions_of_bonding": 3, "is_polar": false, "nearest_neighbours_Å": {"Ni–Ni": 2.45, "Ni–Sn": 2.59, "Pr–Ni": 2.83}, "neighbours": {"Pr1": "12 Ni (6 at 2.97 and 6 at 3.22 Å) and 6 Sn at 3.31 Å", "Pr2": "18 Ni (6 at 2.83 and 12 at 3.17 Å) and 2 Sn at 3.19 Å", "Ni1 and Ni2": "9 Ni (6 at 2.46 and 3 at 2.83 Å) and 3 Pr at 2.83 Å", "Ni3": "3 Ni at 2.47 Å, 4 Sn (1 at 2.59 and 3 at 2.95 Å) and 3 Pr at 2.97 Å", "Ni4": "7 Ni (2 at 2.45, 4 at 2.46 and 1 at 2.47 Å), 2 Sn at 2.72 Å and 3 Pr (2 at 3.17 and 1 at 3.22 Å) [icosahedron]", "Sn": "10 Ni (1 at 2.59, 6 at 2.72 and 3 at 2.95 Å) and 4 Pr (1 at 3.19 and 3 at 3.31 Å)"}, "lowest_mixture_of_other_formulas": [{"formula": "PrNi5", "space_group": "P6/mmm", "share_of_atoms": 0.429, "formation_energy_eV_per_atom": -0.221, "structure_is_from": "the Materials Project"}, {"formula": "PrNi2Sn2", "space_group": "P4/nmm", "share_of_atoms": 0.357, "formation_energy_eV_per_atom": -0.549, "structure_is_by_analogy": true}, {"formula": "Ni", "share_of_atoms": 0.214}], "energy_above_that_mixture_meV_per_atom": 16}, "notes_on_the_results": {"notes": ["The relaxed crystal is itself among the listed phases, one from the Materials Project, and the Materials Project or the COD lists a sample in its space group.", "The magnetic order is undecided, since the lowest states are too close to rank with confidence."]}, "run_times": {"relaxation_and_ground_state": ["The learned potential PET-OMat, first guess at the structure, which DFT may not use (28 atoms): 14 s on 4 vCPUs (Intel Xeon).", "Our DFT code, r²SCAN single point, 78 runs: from 41 s to 11 min (both of those: 28 atoms, 98 k-points, spin-polarised, light settings) on 4 vCPUs, summing to 4.8 h.", "Our DFT code, r²SCAN single point (28 atoms, 300 k-points, spin-polarised): 5 s on one H100 GPU.", "Our DFT code, r²SCAN relaxation (28 atoms, 128 k-points, spin-polarised, 5 steps): 6 s on one H100 GPU.", "Our DFT code, r²SCAN single point, 4 runs (28 atoms, 98 k-points, spin-polarised, light settings): 18 to 62 min each on 4 vCPUs, summing to 2.4 h.", "Our DFT code, r²SCAN single point (56 atoms, 64 k-points, spin-polarised, light settings): 62 s on one H100 GPU.", "Our DFT code, r²SCAN single point with band energies (28 atoms, 300 k-points, bands at 78 k-points, spin-polarised): 76 s on 16 vCPUs (AMD EPYC)."]}}